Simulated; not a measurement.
{"formula": "Ag4V2O7", "space_group": "Pbca", "property": "a calculation that gave no result", "of": "relaxed structure and ground state", "method": {"name": "r²SCANh", "program": "dft", "in_general": "The crystal is relaxed with density functional theory in a plane-wave PAW code, using r²SCANh, a hybrid of r²SCAN with a tenth of exact exchange, with spin. DFT starts from a learned potential's guess (PET-MAD or PET-OMat) where that lies near the starting structure, and from the starting structure too where the guess goes far. A few collinear magnetic orders are tried wherever a moment survives, and the relaxation keeps the starting symmetry unless such an order lowers it. All this is at 0 K, for perfectly ordered crystals, without zero-point energy, spin–orbit coupling, a Hubbard U or long-range dispersion forces. Here r²SCAN relaxes each crystal first and searches its magnetic orders. r²SCANh then relaxes it again on a coarser k-mesh, and its energy is corrected to the usual mesh by the change that r²SCAN shows between the two. That leaves an error of about 2 meV per atom in an insulator, and up to 20 in a metal. Where both functionals give a crystal no moments and a gap of over 0.15 eV, and r²SCAN shows that the coarser mesh displaces its structure, that is corrected in the same way."}, "notes": ["Its times may leave out other runs that it had begun."], "structure": {"relaxed_in": null, "starting_structure": "a measured one from the Crystallography Open Database", "before_relaxation": {"space_group": "Pbca", "cell": {"a": 10.89, "b": 13.925, "c": 18.82}, "sites": [["Ag", "8c", 0.0009, 0.1409, 0.0898], ["Ag", "8c", 0.0018, 0.6235, 0.9165], ["Ag", "8c", 0.0091, 0.1146, 0.4176], ["Ag", "8c", 0.009, 0.1303, 0.9141], ["Ag", "8c", 0.2228, 0.1011, 0.6733], ["Ag", "8c", 0.2485, 0.1221, 0.3294], ["Ag", "8c", 0.2493, 0.1295, 0.8355], ["Ag", "8c", 0.2488, 0.1576, 0.161], ["V", "8c", 0.0142, 0.7493, 0.743], ["V", "8c", 0.0174, 0.0166, 0.2421], ["V", "8c", 0.2451, 0.0032, 0.9981], ["V", "8c", 0.2446, 0.7291, 0.5012], ["O", "8c", 0.01, 0.0818, 0.7089], ["O", "8c", 0.032, 0.622, 0.2105], ["O", "8c", 0.065, 0.5067, 0.3347], ["O", "8c", 0.085, 0.74, 0.324], ["O", "8c", 0.095, 0.6945, 0.6786], ["O", "8c", 0.127, 0.6926, 0.0009], ["O", "8c", 0.132, 0.0846, 0.0049], ["O", "8c", 0.144, 0.2381, 0.7584], ["O", "8c", 0.159, 0.5031, 0.0694], ["O", "8c", 0.168, 0.232, 0.4251], ["O", "8c", 0.168, 0.6114, 0.5003], ["O", "8c", 0.172, 0.0289, 0.2271], ["O", "8c", 0.172, 0.2333, 0.5783], ["O", "8c", 0.179, 0.5078, 0.9175]]}}, "notes_on_the_results": {"notes": ["For this cell, the hybrid's levels need more than 48 GiB of memory, and no run with more gave a result here."]}, "run_times": {"this_calculation": ["The learned potential PET-OMat, first guess at the structure, which DFT may not use (208 atoms): 1.9 min on 4 vCPUs (AMD EPYC).", "r²SCAN single point, 3 runs (208 atoms): from 2.3 min (4 k-points, spin-polarised) to 3.8 min (18 k-points) on 16 vCPUs, summing to 8.7 min.", "r²SCAN relaxation, 3 runs (208 atoms, 4 k-points): from 2.0 min (2 steps) to 8.7 min (15 steps) on 16 vCPUs, summing to 15 min.", "The DFT code, check of an input that wasn't run, unfinished, 2 runs: 1.8 to 2.0 min each on 32 vCPUs (Intel Xeon).", "Together these used 8.3 vCPU-hours."]}}